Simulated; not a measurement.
{"formula": "Zn2TeSe", "space_group": "P-4m2", "property": "doping limits", "method": {"name": "r²SCAN+rVV10 supercells of the charged native defects, at one k-point, corrected for their size, and set against HSE06's band edges", "program": "VASP 6.6.1, with our DFT code for the band edges and the permittivity, and pydefect 0.10.1 for the correction", "known_error": "Where two crystals' limits differed by 0.75 eV or more, the one with the lower value had reached the higher measured carrier density in 26 of 26 p-type pairs, mostly against three oxides, and 36 of 47 n-type ones, and in wide gaps the limits can be too hopeful by 0.7 eV or more."}, "notes": ["The limits are from vacancies of Zn, Te and Se; interstitial Zn, Te and Se; the antisites Se on Zn, Te on Zn, Zn on Se and Zn on Te. Net charges are in brackets, with any spin. With its electrons paired, each is taken at its usual charges, or, if it has none, at growing charges of both signs, up to one that is too great for it, and beyond 4 only as far as its ions' full charges lead. Unpaired electrons are tried where one of those states has a level for them. A listed state needn't be the defect's stable one anywhere in the gap, and at a high charge may include carriers that the host traps beside it. The supercell has 48 atoms, and its images lie 11.0 Å apart. There, at one mean-value k-point, away from Γ, VASP relaxed 51 defect structures with PBEsol, and then, with r²SCAN+rVV10, each defect's best at each charge that it held. A relaxation stops, often at its first step in the second functional, once it is predicted to gain under 4 meV more in the first or 8 meV in the second, and that gain is counted. One that runs out of steps may have up to 50 meV left. The size correction (after Kumagai and Oba) uses a static permittivity of 9.9 to 10.1 by axis.", "A limit is the Fermi level at which the first of these native defects costs nothing, and says nothing of whether a dopant dissolves or is shallow.", "The remaining notes are on the crystal's structure and ground state.", "The gap in r²SCAN+rVV10 is typically 20 to 30% too narrow, by our tests.", "With spin–orbit coupling a gap in r²SCAN+rVV10 is usually too narrow, so it needn't be nearer the real one than the gap without."], "caution": "Some of these results are doubtful; see the notes after them.", "values": {"host_band_gap_eV": 1.99, "p_type_limit_above_valence_band_eV": -0.53, "n_type_limit_below_conduction_band_eV": -0.01, "growth_for_these_limits": "the best for each doping"}, "structure": {"cell": {"a": 4.152, "c": 5.847}, "sites": [["Zn", "2g", 0, 0.5, 0.2686], ["Te", "1a", 0, 0, 0], ["Se", "1c", 0.5, 0.5, 0.5]], "relaxed_in": "r²SCAN+rVV10", "starting_structure": "an ordered model of a disordered alloy, made by putting other elements into a structure from the Materials Project or the Crystallography Open Database and relaxing it with the learned potential PET-OMat"}, "ground_state": {"method": "r²SCAN+rVV10", "program": "our DFT code", "energy_above_hull_meV_per_atom": 25, "magnetic_order": "none"}, "repeats": [{"of": "the study of doping limits", "report": ["With r²SCAN+rVV10, our DFT code recomputed the defects that set a limit in VASP, or come within 0.15 eV of that, on VASP's structures, with its own PAW files and elemental energies. The conditions of growth, the permittivity and HSE06's shift of the band edges weren't recomputed. Our DFT code's orbitals weren't examined, so VASP's runs decide which states count, and which of them move with a band edge. VASP's values are in brackets. Counted from its band edge into the gap, the p-type limit is −0.50 eV (−0.53) and the n-type limit is −0.03 eV (−0.01)."], "run_times": {"this_calculation": ["Our DFT code, r²SCAN+rVV10 single point, 5 runs (1 k-point): from 25 s (48 atoms) to 29 s (47 atoms, charged cell) on 4 vCPUs (AMD EPYC), summing to 2.2 min.", "pydefect, finite-size charge corrections, 4 runs: 2 s each on 4 vCPUs (Intel Xeon), summing to 8 s.", "Our DFT code, r²SCAN+rVV10 single point with band energies (4 atoms, 245 k-points, bands at 4 k-points): 9 s on 4 vCPUs (AMD EPYC).", "Together these used 9.8 vCPU-minutes."]}}], "notes_on_the_results": {"notes": ["Aligned by the mean electrostatic potential, HSE06's valence-band top lies 0.27 eV below r²SCAN+rVV10's, and its conduction-band bottom 0.25 eV above r²SCAN+rVV10's, whose gap is 1.46 eV with the supercell's settings. These values leave out spin–orbit coupling, which narrows the ground state's gap by 0.23 eV. The chemical potentials are bounded by the crystal's competing phases, calculated in our DFT code with r²SCAN+rVV10 at 0 K. Any lower form of its own formula is ignored. These energies put the crystal 25 meV per atom above its competing phases of other formulas, which is within the functional's error, so it is taken as level with them, which narrows the chemical potentials' range or fixes them.", "p-type limit: −0.53 eV, counted from the valence-band top into the gap, and so inside the band. Only with the Fermi level there would interstitial Zn (2+) cost nothing. This is with chemical potentials, counted from the elements at 0 K, of −1.07 eV for Zn, 0.00 eV for Te and −0.59 eV for Se, in equilibrium with elemental Te, solid ZnSe from the Materials Project and solid ZnTe from the Materials Project.", "In that growth, with the Fermi level at the valence-band top, the formation energies, in the order in which the donors would pin it, are 1.06 eV for interstitial Zn (2+), 1.27 eV for Te on Zn (2+), 1.34 eV for the Se vacancy (2+), 1.52 eV for the Te vacancy (2+), 2.04 eV for Se on Zn (2+), 1.41 eV for Te on Zn (+, spin 1/2), 2.92 eV for Zn on Se (2+), 2.97 eV for Zn on Te (2+), 1.98 eV for Se on Zn (+, spin 1/2), 2.46 eV for interstitial Zn (+, spin 1/2), 3.50 eV for Zn on Te (+, spin 1/2) and 3.65 eV for Zn on Se (+, spin 1/2). Where a defect costs more at a greater charge, by these energies it never takes that charge with the Fermi level in the gap. Interstitial Zn (2+) has 2 Se at 2.50 Å, 2 Te at 2.64 Å and 1 Zn at 2.97 Å.", "n-type limit: −0.01 eV, counted from the conduction-band bottom into the gap, and so inside the band. Only with the Fermi level there would the Zn vacancy (2−) cost nothing. By HSE06's edges that is too near the edge to tell whether n-type doping is hindered. This is with chemical potentials, counted from the elements at 0 K, of 0.00 eV for Zn, −1.07 eV for Te and −1.66 eV for Se, in equilibrium with elemental Zn, solid ZnSe from the Materials Project and solid ZnTe from the Materials Project.", "In that growth, with the Fermi level at the conduction-band bottom, the formation energies, in the order in which the acceptors would pin it, are 0.02 eV for the Zn vacancy (2−), 1.06 eV for the Te vacancy (2−), 1.53 eV for the Se vacancy (2−), 2.34 eV for the Se vacancy (3−, spin 1/2), 2.12 eV for Zn on Te (2−), 2.12 eV for Zn on Se (2−), 4.31 eV for Zn on Se (4−), 3.46 eV for Zn on Se (3−, spin 1/2), 3.63 eV for Zn on Te (3−, spin 1/2), 1.30 eV for the Zn vacancy (−, spin 1/2), 5.26 eV for Zn on Te (4−), 1.74 eV for the Te vacancy (−, spin 1/2), 3.50 eV for interstitial Se (2−), 1.75 eV for Zn on Te (−, spin 1/2), 2.02 eV for Zn on Se (−, spin 1/2), 2.04 eV for the Se vacancy (−, spin 1/2), 5.03 eV for interstitial Te (2−), 3.81 eV for interstitial Se (−, spin 1/2) and 5.03 eV for interstitial Te (−, spin 1/2). Where a defect costs more at a greater charge, by these energies it never takes that charge with the Fermi level in the gap. Around the Zn vacancy (2−), its 2 nearest Se (at first 2.48 Å away) move about 0.05 Å inwards, and its 2 nearest Te (at first 2.60 Å away) move about 0.2 Å inwards.", "Se on Zn (4+), Se on Zn (3+), Te on Zn (4+), Te on Zn (3+), Zn on Se (4+), Zn on Se (3+), Zn on Te (4+) and Zn on Te (3+) are left out, since each doesn't hold that charge here, and takes electrons from the valence band or from distant atoms. Whether a defect holds a charge was tested only in PBEsol or r²SCAN, so a state that is left out might be held with the Fermi level between r²SCAN's band edge and HSE06's. The p-type limit lies beyond r²SCAN's own band edge, so such a state could pin the Fermi level sooner. A hole or an electron in a wide orbital that is made of a band's own states is taken to move with that band's edge from r²SCAN to HSE06. The formation energies above include that change, which is 0.27 eV for the Zn vacancy (−, spin 1/2), 0.25 eV for Zn on Se (3−, spin 1/2), 0.50 eV for Zn on Te (4−) and 0.25 eV for Zn on Te (3−, spin 1/2).", "The remaining notes are on the crystal's structure and ground state.", "Another structure of this formula, one from Alexandria in space group I-42d, lies 11 meV per atom below the crystal."]}, "run_times": {"this_property": ["Our DFT code, r²SCAN single point, 2 runs (4 atoms): 8 s (96 k-points) and 14 s (392 k-points) on 4 vCPUs (Intel Xeon).", "Our DFT code, r²SCAN single point with band energies, 3 runs (4 atoms): from 7 s (96 k-points, bands at 3 k-points) to 19 s (96 k-points, bands at 78 k-points) on 4 vCPUs (Intel Xeon), summing to 35 s.", "Our DFT code, HSE06 single point with band energies (4 atoms, 108 k-points, bands at 1 k-point): 13 s on 16 vCPUs (AMD EPYC).", "Our DFT code, r²SCAN DFPT Γ-point phonons, permittivity and Born charges with their ground state (4 atoms, 150 k-points, 968-point k-mesh for the density and further k-points of its own for the field's response): 1.9 min on 4 vCPUs (Intel Xeon).", "pydefect, finite-size charge corrections, 82 runs: 2 to 3 s each on 4 vCPUs, summing to 3.0 min.", "Its runs, timed or not, include those on the perfect crystal, and any on an element, but not those behind its hull of competing phases."]}}